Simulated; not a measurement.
{"formula": "Sb2Te2Se", "space_group": "R-3m", "property": "relaxed structure and ground state", "method": {"name": "revPBE+D3", "program": "dft", "in_general": "The crystal is relaxed with density functional theory in a plane-wave PAW code, using revPBE+D3, with spin. That is revPBE, a GGA functional, with the D3(BJ) correction for dispersion forces. DFT starts from a learned potential's guess (PET-MAD or PET-OMat) where that lies near the starting structure, and from the starting structure too where the guess goes far. A few collinear magnetic orders are tried wherever a moment survives, and the relaxation keeps the starting symmetry unless such an order lowers it. All this is at 0 K, for perfectly ordered crystals, without zero-point energy, spin–orbit coupling or a Hubbard U."}, "values": {"volume_Å3_per_atom": 28.92, "density_g_per_cm3": 6.63, "formation_energy_eV_per_atom": -0.19, "band_gap_eV": 0.0, "magnetic_order": "none"}, "structure": {"cell": {"a": 4.155, "c": 29.018}, "sites": [["Sb", "6c", 0, 0, 0.394], ["Te", "6c", 0, 0, 0.2124], ["Se", "3a", 0, 0, 0]], "relaxed_in": "revPBE+D3", "starting_structure": "a measured one from the Crystallography Open Database", "before_relaxation": {"space_group": "R-3m", "cell": {"a": 4.188, "c": 29.937}, "sites": [["Sb", "6c", 0, 0, 0.3942], ["Te", "6c", 0, 0, 0.2146], ["Se", "3a", 0, 0, 0]]}}, "measured": ["Measured at 302 K: a = 4.188 Å and c = 29.937 Å (Anderson and Krause, Acta Crystallographica B, 1974; COD 9007591). The relaxed volume is 4.6% smaller. In the measured cell, the relaxed fractional coordinates put every atom within 0.07 Å of its measured place."], "notes_on_the_results": {"notes": ["Relaxed Sb₂Te₂Se: space group R-3m, 5 atoms in the primitive cell, 28.92 Å³ per atom, 6.63 g/cm³", "Neighbours: Sb has 3 Te at 2.97 Å and 3 Se at 2.97 Å [SbTe₃Se₃ octahedron]. Te has 3 Sb at 2.97 Å. Se has 6 Sb at 2.97 Å.", "The strongest bonds, judged by their lengths, form layers, and the shortest contact between those is Te–Te at 3.58 Å.", "DFT ends in this structure both from the starting structure and from a learned potential's guess.", "Formation energy: −0.190 eV per atom, from rhombohedral Sb (space group R-3m), trigonal Te (space group P3_121) and trigonal Se (space group P3_121).", "Magnetism: no moments survive from a start with parallel spins.", "Band gap (revPBE+D3): none, or under 0.05 eV, as the valence and conduction bands touch or nearly do. They are at most 0.02 eV apart, and the search goes no further. The density of states at the Fermi level, averaged over about 0.1 eV, is under 0.02 per eV per atom."]}, "run_times": {"this_calculation": ["revPBE+D3 single point, 4 runs (5 atoms): from 3 s (100 k-points, light settings) to 8 s (64 k-points, spin-polarised) on 4 vCPUs (AMD EPYC), summing to 23 s.", "revPBE+D3 relaxation, 5 runs (5 atoms): from 4 s (121 k-points, 2 steps) to 15 s (338 k-points, 6 steps) on 4 vCPUs (AMD EPYC), summing to 39 s.", "revPBE+D3 single point with band energies, 5 runs (5 atoms, 200 k-points): from 5 s (bands at 34 k-points) to 7 s (bands at 53 k-points) on 4 vCPUs (AMD EPYC), summing to 32 s.", "revPBE+D3 single point with band energies (5 atoms, 200 k-points, bands at 597 k-points): 31 s on 16 vCPUs (Intel Xeon).", "s-dftd3, D3 dispersion energies at several volumes (5 atoms): 1 s on 4 vCPUs (AMD EPYC).", "Together these used 15 vCPU-minutes."]}}